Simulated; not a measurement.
{"formula": "MgZnSe2", "space_group": "R3m", "property": "point defect", "of": {"defect": "Li on Mg's site"}, "method": {"name": "HSE06 supercell at one k-point, with the atoms held where r²SCAN+rVV10 left them after a search in PBEsol, and corrected for its size", "program": "VASP 6.6.1, with our DFT code for the band gap and the permittivities, and pydefect 0.10.1 for the correction", "known_error": "Only two deep acceptors' levels were checked, which were 0.06 and 0.13 eV deeper than measured; it binds localised holes less deeply than our study in r²SCAN, by up to 2 eV in the widest gaps."}, "notes": ["Charges from +1 to −1 were calculated, in a supercell of 48 atoms whose images lie 10.8 Å apart. There, at one mean-value k-point, away from Γ, VASP relaxed nine defect structures with PBEsol, and then, with r²SCAN+rVV10, the best at each charge that the defect held. A relaxation stops, often at its first step in the second functional, once it is predicted to gain under 4 meV more in the first or 8 meV in the second, and that gain is counted. One that runs out of steps may have up to 50 meV left. The size correction (after Kumagai and Oba) uses a static permittivity of 7.7 to 8.2 by axis.", "Only the nearest neighbours are listed, so longer bonds may be left out.", "The remaining notes are on the crystal's structure and ground state.", "The gap in r²SCAN+rVV10 is typically 20 to 30% too narrow, by our tests."], "caution": "Some of these results are doubtful; see the notes after them.", "values": {"host_band_gap_eV": 2.77, "stable_charges": [0, -1], "further_charges_may_be_stable": true, "transition_levels": [{"charges": "0/-1", "above_valence_band_eV": null, "below_conduction_band_eV": null}]}, "structure": {"cell": {"a": 4.084, "c": 20.106}, "sites": [["Mg", "3a", 0, 0, 0], ["Zn", "3a", 0, 0, 0.5001], ["Se", "3a", 0, 0, 0.1279], ["Se", "3a", 0, 0, 0.6216]], "relaxed_in": "r²SCAN+rVV10", "starting_structure": "a calculated one from the Alexandria database"}, "ground_state": {"method": "r²SCAN+rVV10", "program": "our DFT code", "energy_above_hull_meV_per_atom": 32, "magnetic_order": "none"}, "notes_on_the_results": {"notes": ["VASP then ran HSE06 on two of the defect's structures and on the perfect cell, with the atoms held. Those are the states that were stable in r²SCAN or might become so, and the hybrid hasn't tested any other charge. The valence-band top is the perfect cell's highest level, moved by r²SCAN's step from its k-point to the true top, and the gap of 2.8 eV is HSE06's by our DFT code.", "As the Fermi level rises through the gap, the defect's charge goes from 0 to −1. (0/−1) isn't settled: at a charge of 0, the study in r²SCAN, with self-interaction taken out, traps its hole, and the hybrid binds it less than that study does, and by under 0.6 eV if at all, on a structure from that study. It isn't known whether the defect can turn positive.", "Counting from the valence-band top, the study from r²SCAN+rVV10's energies, in the same gap, has (0/−1) at 0.63 eV. That study's energy at a charge of 0 isn't plain r²SCAN's, whose self-interaction tends to spread a carrier. The trapped hole's energy is taken from its orbital, as calculated in the same structure without that carrier.", "At a charge of −1, it has 4 Se at 2.45 to 2.50 Å, where Mg had 4 Se at 2.53 to 2.57 Å.", "With self-interaction taken out, the study in r²SCAN traps a hole 0.63 eV from the valence-band top, at a charge of 0. Methods can differ by half an eV or more on such a carrier, even on one structure.", "These further numbers aren't settled. A state at a charge of 0 isn't counted, since a carrier is bound less than in r²SCAN with its self-interaction taken out. If it is counted, then by HSE06's own states, at 0 and −1, (0/−1) lies 0.29 eV above the valence-band top. The energy of so spread a hole depends on the cell. At its one k-point, the perfect crystal's highest filled level lies 0.10 eV below the valence-band top, and the hole gains up to 0.11 eV by exchange with itself.", "No starting structure put a second hole into the first one's distortion, so a state with two may lie lower than any here, which would deepen its level or add one.", "HSE06 often makes so wide a gap too narrow, by a few tenths of an eV or, in the widest, by over 2 eV, so levels may lie further from one edge or both than is given, and one just inside the true gap may be missed.", "The remaining notes are on the crystal's structure and ground state.", "Another structure of this formula, one from Alexandria in space group Pna2_1, lies 8 meV per atom below the crystal."]}, "run_times": {"this_property": ["Our DFT code, r²SCAN single point, 2 runs (4 atoms): 5 s (108 k-points) and 8 s (500 k-points) on 4 vCPUs (AMD EPYC).", "Our DFT code, r²SCAN single point with band energies, 2 runs (4 atoms, 108 k-points): 4 s (bands at 3 k-points) and 6 s (bands at 68 k-points) on 4 vCPUs (AMD EPYC).", "Our DFT code, HSE06 single point (4 atoms, 108 k-points): 12 s on 16 vCPUs (AMD EPYC).", "Our DFT code, r²SCAN single point with band energies (4 atoms, 196 k-points, bands at 4 k-points): 4 s on 4 vCPUs (AMD EPYC).", "Our DFT code, r²SCAN DFPT Γ-point phonons, permittivity and Born charges with their ground state (4 atoms, 196 k-points, further k-points of its own for the field's response): 30 s on 4 vCPUs (AMD EPYC).", "pydefect, finite-size charge corrections, 16 runs: 2 to 4 s each on 4 vCPUs, summing to 39 s.", "Its runs, timed or not, include those on the perfect crystal, and the semilocal search for the defect's structures."]}}